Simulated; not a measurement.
{"formula": "SrAu2O4", "space_group": "I4_1/a", "property": "Seebeck coefficient against doping and temperature", "of": {"carriers": "electrons"}, "method": {"name": "Boltzmann equation at a constant relaxation time, on r²SCAN's bands with spin–orbit coupling", "program": "The DFT code and BoltzTraP2 26.3.1"}, "notes": ["BoltzTraP2 interpolated the bands from 76 k-points that symmetry leaves distinct, and misses further points near the edges by about 1 meV.", "Each mass is that of one parabolic band with as many electrons and the same conductivity or Seebeck coefficient.", "The values without an axis are for grains of all orientations side by side.", "While one sign of carrier conducts, the coefficient depends on how the relaxation time changes with energy, and not on its length. The second set of values has scattering in proportion to the density of states, which in doped crystals missed measurements by more, nearly always falling short, and sometimes had the wrong sign.", "The highest power factor is sought among the dopings of 10¹⁷ to 10²¹ per cm³ that give the coefficient the carriers' own sign, and leave the Fermi level within 0.5 eV of the gap.", "Doping only moves the Fermi level in the static crystal's bands, which is crude at 10²¹ per cm³. Phonon drag and polarons are left out, and whether the crystal can be so doped or so heated isn't calculated.", "The remaining notes are on the crystal's structure and ground state.", "In our tests on compounds of Rh, Ir, Pd, Pt or Au with oxygen or a halogen, the gap in r²SCAN was typically 30 to 50% narrower than HSE06's, which may itself be too wide.", "With spin–orbit coupling a gap in r²SCAN is usually too narrow, so it needn't be nearer the real one than the gap without."], "caution": "Some of these results are doubtful; see the notes after them.", "values": {"net_doping_per_cm3": [1e+18, 1e+19, 1e+20, 1e+21], "seebeck_coefficient_microvolt_per_K": {"300 K": [-668, -469, -272, -93], "600 K": [-734, -535, -337, -143], "900 K": [-766, -568, -369, -171]}, "seebeck_coefficient_with_scattering_by_density_of_states_microvolt_per_K": {"300 K": [-640, -442, -245, -66], "600 K": [-700, -502, -304, -107], "900 K": [-733, -535, -336, -138]}, "seebeck_coefficient_by_axis_microvolt_per_K": {"a": {"300 K": [-660, -462, -264, -85], "600 K": [-721, -523, -324, -128], "900 K": [-751, -552, -354, -154]}, "c": {"300 K": [-706, -508, -310, -120], "600 K": [-775, -577, -378, -181], "900 K": [-805, -607, -408, -208]}}, "conductivity_over_relaxation_time_1e18_per_ohm_m_s": {"300 K": [0.0089, 0.089, 0.89, 8.5], "600 K": [0.008, 0.08, 0.79, 7.2], "900 K": [0.0065, 0.065, 0.65, 5.8]}, "conductivity_over_relaxation_time_by_axis_1e18_per_ohm_m_s": {"a": {"300 K": [0.011, 0.11, 1.1, 9.8], "600 K": [0.0092, 0.091, 0.9, 7.9], "900 K": [0.007, 0.07, 0.69, 6.0]}, "c": {"300 K": [0.0045, 0.045, 0.47, 6.0], "600 K": [0.0056, 0.056, 0.56, 6.0], "900 K": [0.0055, 0.055, 0.55, 5.5]}}, "undoped_seebeck_coefficient_microvolt_per_K": {"900 K": -360}, "undoped_seebeck_coefficient_with_scattering_by_density_of_states_microvolt_per_K": {"900 K": -586}, "undoped_seebeck_coefficient_by_axis_microvolt_per_K": {"a": {"900 K": -515}, "c": {"900 K": -70}}, "undoped_conductivity_over_relaxation_time_1e18_per_ohm_m_s": {"900 K": 0.00011}, "undoped_conductivity_over_relaxation_time_by_axis_1e18_per_ohm_m_s": {"a": {"900 K": 0.0001}, "c": {"900 K": 0.00011}}, "undoped_carriers_of_each_sign_per_cm3": {"900 K": 1.1e+16}, "fermi_level_above_the_conduction_band_bottom_eV": {"300 K": [-0.14, -0.08, -0.02, 0.08], "600 K": [-0.33, -0.21, -0.09, 0.06], "900 K": [-0.54, -0.37, -0.19, 0.02]}, "conductivity_mass_in_electron_masses": {"300 K": [3.2, 3.2, 3.2, 3.3], "600 K": [3.5, 3.5, 3.6, 3.9], "900 K": [4.3, 4.3, 4.4, 4.8]}, "seebeck_mass_in_electron_masses": {"300 K": [3.9, 3.9, 3.8, 3.3], "600 K": [3.2, 3.2, 3.2, 2.8], "900 K": [2.8, 2.8, 2.7, 2.5]}, "highest_power_factor_over_relaxation_time_1e10_W_per_m_K2_s": {"300 K": 8.8, "600 K": 16, "900 K": 17}, "doping_at_that_power_factor_per_cm3": {"300 K": 4e+20, "600 K": 7e+20, "900 K": 8e+20}, "seebeck_coefficient_at_that_power_factor_microvolt_per_K": {"300 K": -159, "600 K": -178, "900 K": -191}, "gap_of_these_bands_eV": 1.84}, "structure": {"origin_choice": 2, "cell": {"a": 6.213, "c": 10.188}, "sites": [["Sr", "4a", 0, 0.25, 0.125], ["Au", "8d", 0, 0, 0.5], ["O", "16f", 0.151, 0.4692, 0.3268]], "relaxed_in": "r²SCAN", "starting_structure": "a measured one from the Crystallography Open Database"}, "ground_state": {"method": "r²SCAN", "program": "dft", "energy_above_hull_meV_per_atom": 0, "magnetic_order": "none"}, "notes_on_the_results": {"notes": ["The bands have a gap of 1.84 eV, against a gap of 1.95 eV without spin–orbit coupling.", "Within 0.3 eV of their bottom, the conduction bands have minima at Γ (one valley).", "The undoped values hang on the gap, and the coefficient above all on the assumption that electrons and holes have the same relaxation time. At 900 K they hold only for a perfect crystal, since a real one's defects can outnumber so few carriers. At 900 K the coefficient can be tens of μV/K off, since the sums count no state over 18 kT from the Fermi level. At 300 and 600 K the gap is too wide for the sums to give them."], "on_the_method": {"known_error": "In our only tests with gaps over 1 eV in r²SCAN, on three oxides and TiCoSb, whose gaps reach 2.2 eV, it fell short of all 14 measured coefficients, typically by a third."}}, "run_times": {"this_property": ["r²SCAN+SOC single point with band energies, 2 runs (14 atoms, 4×4×4 k-mesh): 15 s (bands at 34 k-points) and 23 s (bands at 70 k-points) on 16 vCPUs (AMD EPYC).", "BoltzTraP2, band interpolation and Boltzmann transport (14 atoms, 12 bands, 76 irreducible k-points): 6 s on 4 vCPUs (AMD EPYC).", "BoltzTraP2, band interpolation and search for valleys (14 atoms, 12 bands, 76 irreducible k-points): 2 s on 4 vCPUs (AMD EPYC).", "Together these used 11 vCPU-minutes."]}}